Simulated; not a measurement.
{"what": "Modifying a surface, as before an etch: added HBr, on bare α-Al₂O₃(1-102)", "coverage": "8 HBr molecules in the cell, which is 6.6 per nm², or 8/5 for each (1×1) cell of the unreconstructed face", "series": "The coverage changes, through 1, 2, 5, 8, 10 and 15 in the cell.", "method": "Plane-wave PAW DFT in our DFT code, with a smooth cutoff centred on 570 eV, a Γ-centred 2×2 mesh, a dipole correction, and Gaussian smearing of 0.02 eV, extrapolated to zero. Slabs and gases were relaxed in r²SCAN+rVV10. RPBE, rev-vdW-DF2 and HSE06 are single points on the r²SCAN+rVV10 structures and lattice, and of those only rev-vdW-DF2 has dispersion. The cell keeps the untreated lattice, so a modified layer can be strained. Energies have no zero-point, thermal or spin–orbit terms, and none is a barrier. Each slab's energy had a search for lower electronic states, spin-polarised ones included (a lighter one in HSE06). Each gas is the lowest of a few shapes, in each functional's own lowest spin, which needn't be the measured ground state.", "starting_surface": "Al₆₀O₉₀, over 121.7 Å². The slab was cut from the bulk crystal, with 3 layers of five planes, of which the lowest is held. Its back is bare and relaxed.", "search": "Basin hopping with short anneals, on the learned potentials PET-MAD-XS and PET-MAD-S (1.6), which have no spin, tried 14,156 structures, with the added atoms on the surface, in its bonds and beneath it. From the lowest, 200 more were tried on another learned potential. The lowest structures at a neighbouring coverage (after a further search) and with other added elements were also tried here, first on a learned potential. The surface's own atoms could move, but none was added or lost. A structure didn't count if a molecule had come off (but for a hydride that hydrogen bonds hold), if two like added atoms had bonded, if one lay among the held atoms, or if it stood over 6 Å above the starting top. DFT calculated 20 of them and relaxed 19, with PET-MAD-S choosing the optimiser's steps. The lowest in this cell needn't be the real surface's form, nor one that it can reach.", "known_errors": "This surface's values haven't been checked against measurements. On elemental metals, r²SCAN+rVV10 overbound 14 measured adatoms by a mean 12% of their bonds (0.41 eV), and RPBE erred by 5%. Against nine measured enthalpies of reactions among main-group gases, the bare electronic energies were off by a mean 2% (0.16 eV) in r²SCAN+rVV10, 8% in RPBE, 5% in rev-vdW-DF2 and 2% in HSE06. Against four of tungsten's fluorides, which also lack spin–orbit coupling, r²SCAN+rVV10 overbound by a mean 7% (0.9 eV). Removal energies haven't been checked against measurements, and aren't etch rates. They can jump by several eV between coverages, with how well the hole heals. Of about 1,600 whose remaining atoms another calculation also reached, a fifth were over 10% lower with the rest in its lowest known form. RPBE's removal energies can be far below the others'. In one test each on Si, TiN and HfO₂, relaxing the slabs in RPBE at its own volume raised them by 1, 5 and 19% (up to 0.65 eV), which closed under a fifth of that difference. A second search, twice as hard and from another seed, ended over 0.05 eV a cell above or below the first in 3 of 78 plain overlayers, and in 33 of 76 rebuilt layers. Those 33 differed by a median 3% of the mean reaction energy (0.04 eV), and four by over 10%. On the same structures and one k-point, VASP differed from our DFT code by a mean 0.7% in both 173 reaction energies (0.01 eV) and 100 removal energies (0.03 eV). Lower structures can still have been missed. A rebuilt layer's shift of levels depends on the structure that its search ended in, which all the methods share. In 76 such layers a second search moved it by a mean 22% (0.24 eV) in r²SCAN+rVV10, and by up to 2 eV, with a change of sign. It moved 78 plain overlayers' shifts by a mean 4%, and seven of those by 0.05 to 0.5 eV.", "lowest_structure_in_r²SCAN+rVV10": "Back bonds broken in the cell: 4. Added atoms that lie beneath a neighbour, other than H on N, O or a halogen: 0. Atoms other than H, N, O, S and halogens that lie over 1.2 Å from the starting places that they best match: 1 Al (up to 2.6 Å; 1 lifted by over 1.5 Å, and at most 2.0). Still whole: 0 of the 8 HBr.", "reaction_energies_eV (negative is downhill)": [{"reaction": "HBr(g) → HBr(surface, split or whole)", "mean_from_the_starting_surface": {"r²SCAN+rVV10": -1.73, "RPBE": -0.99, "rev-vdW-DF2": -1.55, "HSE06": -1.39}, "methods_on_its_sign": "they agree", "mean_from_5_to_8_in_the_cell": {"r²SCAN+rVV10": -1.2, "RPBE": -0.41, "rev-vdW-DF2": -1.05, "HSE06": -0.84}}], "taking_off_an_atom": {"about": "The energy to take one atom of the surface into the gas, alone or with ligands from within 5 Å. PET-MAD-S ranked up to 12 unlike atoms that have enough within that reach, mostly with only their own and the nearest others, and DFT relaxed what the easiest of those left behind. That had no further search, so each value is an upper bound on its reaction's energy in this cell. A lone atom was taken from a modified site. Bonds and moves are net changes, since a like atom can drop into the hole. Only these products were tried.", "from_this_surface": [{"leaves_as": "AlBr₃(g)", "its_unpaired_electrons_in_r²SCAN+rVV10": 0, "energy_eV": {"r²SCAN+rVV10": 3.17, "RPBE": 0.95, "rev-vdW-DF2": 2.9, "HSE06": 2.0}, "methods_on_the_sign": "they agree", "bonds_cut": {"Al–O": 2, "Al–Br": 2}, "net_bonds_gained_by_the_rest": {"Al–O": 1}, "its_ligands": "It had 2 of its 3 ligands, and took 1 from other atoms.", "atoms_tried": 12, "largest_move_of_the_rest_Å": 1.73}, {"leaves_as": "H₂O(g)", "its_unpaired_electrons_in_r²SCAN+rVV10": 0, "energy_eV": {"r²SCAN+rVV10": 2.67, "RPBE": 1.65, "rev-vdW-DF2": 2.4, "HSE06": 2.27}, "methods_on_the_sign": "they agree", "bonds_cut": {"Al–O": 3, "O–H": 1}, "net_bonds_gained_by_the_rest": {"Al–Br": 1, "Al–O": -1}, "its_ligands": "It had 1 of its 2 ligands, and took 1 from other atoms.", "atoms_tried": 12, "largest_move_of_the_rest_Å": 2.26}]}, "the_modified_layer": {"about": "All in r²SCAN+rVV10, as means over each group. For the surface's own atoms, two numbers are the values before and after the modification. Bonds are judged by distance. A back bond joins two of the starting surface's atoms, other than H and terminal groups, and counts as broken once it's 25% longer or another atom has gone into it. ICOHP (more negative for a stronger covalent bond, and not a bond energy) and the bond order ICOBI come from our DFT code's own, still provisional projection, and compare only between bonds of the same elements. Bader's charges are left out where their basins are in doubt. Löwdin's depend on the projection, and show only trends.", "added_atoms": [{"atoms": "7 Br, bonded to 1 Al", "height_over_those_Å": 2.15, "Bader_charge_e": -0.77, "Löwdin_charge_e": -0.25, "Br–Al": {"length_Å": 2.378, "range_Å": [2.23, 2.48], "ICOHP_eV": -5.84, "ICOBI": 0.74}}, {"atoms": "1 Br, bonded to 2 Al", "height_over_those_Å": 1.48, "Bader_charge_e": -0.81, "Löwdin_charge_e": -0.09, "Br–Al": {"length_Å": 2.448, "range_Å": [2.4, 2.49], "ICOHP_eV": -4.57, "ICOBI": 0.57}}, {"atoms": "8 H, bonded to 1 O", "height_over_those_Å": 0.71, "Bader_charge_e": 0.62, "Löwdin_charge_e": 0.39, "H–O": {"length_Å": 0.988, "ICOHP_eV": -8.66, "ICOBI": 0.71}}], "lowest_and_highest_added_atom_over_the_starting_top_Å": [-0.48, 3.56], "mean_distance_to_the_nearest_like_added_atom_Å": {"H": 3.01, "Br": 3.54}, "the_surface's_atoms": [{"atoms": "7 Al, bonded to 1 Br of the added atoms", "rise_Å": 0.18, "Bader_charge_e": [2.58, 2.57], "change_of_Löwdin_charge_e": -0.21, "back_bonds_an_atom": {"before": 5.0, "kept": 5.0}, "kept_back_bonds": {"to": "O", "length_Å": [1.869, 1.936], "ICOHP_eV": [-5.0, -4.29], "ICOBI": [0.459, 0.376]}}, {"atoms": "1 lifted Al, bonded to 2 Br of the added atoms", "rise_Å": 1.97, "Bader_charge_e": [2.58, 2.49], "change_of_Löwdin_charge_e": -0.35, "back_bonds_an_atom": {"before": 5.0, "kept": 2.0, "broken": 3.0}, "kept_back_bonds": {"to": "O", "length_Å": [1.8, 1.789], "ICOHP_eV": [-6.09, -5.54], "ICOBI": [0.564, 0.541]}}, {"atoms": "8 O, bonded to 1 H of the added atoms", "rise_Å": 0.13, "Bader_charge_e": [-1.71, -1.55], "change_of_Löwdin_charge_e": 0.14, "back_bonds_an_atom": {"before": 3.1, "kept": 2.9, "broken": 0.2}, "kept_back_bonds": {"to": "Al", "length_Å": [1.854, 1.948], "ICOHP_eV": [-5.41, -4.16], "ICOBI": [0.492, 0.355]}}], "broken_back_bonds_in_the_cell": 4}, "levels_eV": {"about": "The edges are the highest filled and lowest empty levels on the mesh, from the vacuum over the top face. The whole slab's are often states of its untreated back, so the upper half's take only levels with a third or more of their weight above about the starting slab's middle, and can jump by 1 eV or more as a level crosses that share. They are a thin slab's, which may be surface states, and aren't the bulk's ionisation energy or electron affinity.", "edges": {"r²SCAN+rVV10": {"before": {"whole_slab": [-6.56, -1.76], "upper_half": [-6.56, -1.76]}, "after": {"whole_slab": [-7.27, -3.58], "upper_half": [-7.27, -2.47]}}, "HSE06": {"before": {"whole_slab": [-7.35, -1.57], "upper_half": [-7.35, -1.57]}, "after": {"whole_slab": [-7.75, -3.46], "upper_half": [-7.75, -2.28]}}}, "rise_of_the_vacuum_level_over_the_held_atoms'_potential": {"r²SCAN+rVV10": 1.88, "RPBE": 1.83, "rev-vdW-DF2": 1.68, "HSE06": 1.95}}, "other_structures": {"others_that_r²SCAN+rVV10_relaxed_to_within_0.01_to_0.2_eV_a_cell": 6, "some_with_other_sites_or_bonds (which needn't be the next lowest)": [{"r²SCAN+rVV10_energy_above_this_one_eV_a_cell": 0.35, "added_atoms": "8 H bonded to 1 O; 7 Br bonded to 1 Al; 1 Br bonded to 2 Al. Broken bonds of the surface's own: 0."}]}, "structure": {"about": "Relaxed in r²SCAN+rVV10, in Cartesian Å, and without its 80 deepest atoms.", "cell": [[10.798, 0.0, 0.0], [0.674, 11.272, 0.0], [0.0, 0.0, 28.0]], "added": ["Br 1.37 10.85 14.56", "Br 4.07 8.91 13.12", "Br 4.04 0.97 13.07", "Br 8.11 6.86 13.03", "Br 8.99 10.24 12.98", "Br 10.58 2.78 12.98", "Br 2.25 5.60 12.89", "Br 6.46 3.47 12.80", "H 10.94 8.79 12.37", "H 6.82 8.20 11.86", "H 5.77 0.12 11.86", "H 1.59 2.38 11.82", "H 4.06 6.60 11.80", "H 8.19 4.43 11.79", "H 8.53 1.37 11.78", "H 0.20 0.82 10.52"], "others": ["Al 2.09 10.15 12.56", "O 0.97 8.88 11.86", "O 2.43 11.07 11.12", "O 6.57 8.79 11.10", "O 6.35 0.22 11.06", "O 4.67 6.84 11.06", "O 2.20 2.48 11.05", "O 8.79 4.62 11.01", "O 8.37 1.92 10.99", "O 10.76 6.51 10.94", "O 4.20 4.27 10.85", "Al 3.24 0.92 10.83", "Al 8.99 6.58 10.82", "Al 2.43 4.40 10.79", "Al 8.15 9.97 10.79", "Al 9.90 3.18 10.75", "Al 4.73 8.82 10.72", "Al 1.42 7.53 10.71", "Al 6.50 2.15 10.70", "Al 5.63 5.32 10.57", "O 2.95 8.53 10.12", "O 4.67 10.55 10.11", "O 8.86 8.32 10.09", "O 7.15 6.28 10.05", "O 0.58 4.05 10.04", "O 4.73 1.79 10.02", "O 10.66 1.56 9.98", "O 9.51 10.74 9.93", "O 2.24 6.06 9.92", "O 6.46 3.78 9.86", "Al 2.69 10.31 9.37", "Al 0.35 5.74 9.29", "Al 7.04 7.99 9.29", "Al 5.45 0.11 9.27", "Al 8.80 1.13 9.26", "Al 1.36 2.43 9.23", "Al 4.54 3.47 9.23", "Al 3.72 6.86 9.21", "Al 7.95 4.61 9.21", "Al 10.30 9.26 9.19", "O 5.19 8.10 8.97", "O 2.37 0.91 8.96", "O 7.18 9.89 8.95", "O 0.60 7.75 8.95", "O 9.03 3.12 8.94", "O 6.96 1.32 8.93", "O 9.36 5.82 8.89", "O 2.76 3.59 8.86", "O 0.99 10.29 8.85", "O 4.83 5.46 8.83", "O 3.51 9.99 7.62", "O 7.70 7.73 7.59", "O 4.85 0.54 7.58", "O 1.07 5.50 7.58", "O 3.09 7.33 7.56", "O 0.67 2.80 7.56", "O 9.47 0.95 7.55", "O 5.26 3.21 7.54", "O 7.29 5.05 7.54", "O 9.68 9.56 7.51", "Al 3.03 0.63 7.25", "Al 1.27 7.43 7.23", "Al 4.59 8.55 7.23", "Al 6.36 1.76 7.22", "Al 7.87 9.66 7.22", "Al 9.66 2.88 7.21", "Al 8.78 6.27 7.20", "Al 11.24 10.77 7.19", "Al 2.17 4.04 7.18", "Al 5.48 5.15 7.16"]}, "run_times": ["r²SCAN+rVV10 relaxation of the starting surface in our DFT code, with other functionals' single points (150 atoms): 1,498 s on 16 vCPUs (Intel Xeon).", "r²SCAN+rVV10 relaxations of a gas in our DFT code, with other functionals' single points, 3 runs (2 to 4 atoms): 55 to 800 s each on 8 vCPUs (AMD EPYC).", "relaxations with the treatment undone, on the learned potential PET-MAD-S (1.6): 73 s on 16 vCPUs (AMD EPYC 9755).", "HSE06 single points in our DFT code, from r²SCAN+rVV10's states (150 atoms): 586 s on 32 vCPUs (Intel Xeon).", "basin hopping on the learned potentials PET-MAD-XS and PET-MAD-S (1.6), 4 runs (166 atoms): 7,641 to 9,807 s each on 16 vCPUs (AMD EPYC, Intel Xeon).", "random changes to structures, with no calculation: 14 s on 4 vCPUs (AMD EPYC).", "relaxations with a learned potential, and not DFT, 3 runs (166 atoms): 3 to 32 s each on one shared H100.", "r²SCAN+rVV10 relaxations of a coverage's candidates in our DFT code, with other functionals' single points (166 atoms): 2,562 s on 16 vCPUs (AMD EPYC).", "r²SCAN+rVV10 relaxations of the surfaces that products leave behind, in our DFT code, with other functionals' single points (163 atoms): 1,593 s on 16 vCPUs (AMD EPYC).", "HSE06 single points in our DFT code, from r²SCAN+rVV10's states (166 atoms): 89 s on one H100."]}